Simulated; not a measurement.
{"formula": "K2Sn2O3", "space_group": "I2_13", "property": "Raman spectrum", "method": {"name": "harmonic modes at Γ, from force constants, Born charges and Raman tensors by perturbation theory in r²SCAN, with Placzek's formula for a powder's areas at 532 nm and 300 K, off resonance", "program": "The DFT code, with our own scripts for the modes, their symmetries and their areas", "known_error": "In our tests on 40 insulators, half of 110 measured Raman lines were met within 1.4%, and nine in ten within 7%; the line of largest area was the one that is measured strongest in 8 of 10 crystals (whose spectra we took from memory), and no efficiency was set against a measured one."}, "notes": ["Strongest means of largest area. Widths aren't calculated, and a narrow line may stand taller.", "Only a few kinds of bond are examined in naming a mode's motion, so it may also stretch others.", "Stability away from Γ wasn't calculated.", "The values leave out spin–orbit coupling.", "The remaining notes are on the crystal's structure and ground state.", "The gap in r²SCAN is typically 20 to 30% too narrow, by our tests."], "caution": "Some of these results are doubtful; see the notes after them.", "values": {"lines_allowed_by_symmetry": 16, "strongest_line_cm-1": 231, "strongest_line_percent_of_area": 51, "strongest_line_efficiency_1e-9_per_cm_per_sr": 1800, "total_efficiency_1e-9_per_cm_per_sr": 3500, "lines": [{"frequency_cm-1": 79, "symmetry": "T", "area_percent_of_strongest": 2, "kinetic_energy_and_motion": "Sn 84%, O 15%"}, {"frequency_cm-1": 95, "symmetry": "T", "area_percent_of_strongest": "<1", "kinetic_energy_and_motion": "O 59%, K 25%, Sn 17%"}, {"frequency_cm-1": 114, "symmetry": "T", "area_percent_of_strongest": "<1", "kinetic_energy_and_motion": "K 96%"}, {"frequency_cm-1": 117, "symmetry": "E", "area_percent_of_strongest": 13, "kinetic_energy_and_motion": "K 77%, Sn 21%"}, {"frequency_cm-1": 117, "symmetry": "A", "area_percent_of_strongest": 3, "kinetic_energy_and_motion": "K 85%, Sn 15%"}, {"frequency_cm-1": 128, "symmetry": "T", "area_percent_of_strongest": "<1", "kinetic_energy_and_motion": "K 66%, O 24%"}, {"frequency_cm-1": 135, "symmetry": "T", "area_percent_of_strongest": "<1", "kinetic_energy_and_motion": "K 75%"}, {"frequency_cm-1": 183, "symmetry": "E", "area_percent_of_strongest": 36, "kinetic_energy_and_motion": "O 46%, Sn 37%, K 17%"}, {"frequency_cm-1": 186, "symmetry": "A", "area_percent_of_strongest": 38, "kinetic_energy_and_motion": "Sn 48%, O 44%"}, {"frequency_cm-1": 197, "symmetry": "T", "area_percent_of_strongest": "<1", "kinetic_energy_and_motion": "O 88%"}, {"frequency_cm-1": 208, "symmetry": "T", "area_percent_of_strongest": 2, "kinetic_energy_and_motion": "Sn 74%, K 15%"}, {"frequency_cm-1": 231, "symmetry": "E", "area_percent_of_strongest": 100, "kinetic_energy_and_motion": "O 51%, Sn 43%"}, {"frequency_cm-1": 261, "symmetry": "A", "area_percent_of_strongest": "<1", "kinetic_energy_and_motion": "O 56%, Sn 37%"}, {"frequency_cm-1": 290, "symmetry": "T", "area_percent_of_strongest": "<1", "kinetic_energy_and_motion": "O 91%"}, {"frequency_cm-1": 531, "symmetry": "T", "area_percent_of_strongest": "<1", "kinetic_energy_and_motion": "O 93%; stretches Sn–O"}, {"frequency_cm-1": 657, "symmetry": "T", "area_percent_of_strongest": "<1", "kinetic_energy_and_motion": "O 95%; stretches Sn–O"}], "optical_modes_by_where_symmetry_allows_them": {"Raman": "3A + 3E", "Raman and infrared": "10T"}, "mean_electronic_permittivity": 4.58}, "structure": {"cell": {"a": 8.362}, "sites": [["K", "8a", 0.0093, 0.0093, 0.0093], ["Sn", "8a", 0.2449, 0.2449, 0.2449], ["O", "12b", 0.2668, 0, 0.25]], "relaxed_in": "r²SCAN", "starting_structure": "a calculated one from the Materials Project"}, "ground_state": {"method": "r²SCAN", "program": "dft", "energy_above_hull_meV_per_atom": 0, "magnetic_order": "none"}, "notes_on_the_results": {"notes": ["With a least direct gap of only 1.54 eV in r²SCAN, the Raman strengths are rough, and in our test a gap of 1.2 eV gave ZnO the wrong strongest line. They grow fast as a gap narrows, so any error in the gap shows in them, and a laser of 2.33 eV that is near the real gap, or above it, gives other strengths, by resonance.", "Polar modes are given at their transverse frequencies, with only the Raman area that is scattered within about 15 cm⁻¹ of those. Their longitudinal and oblique waves scatter at other frequencies, up to 701 cm⁻¹, and are left out of the lines, the total and the shares."]}, "run_times": {"this_property": ["r²SCAN DFPT Γ-point phonons, permittivity and Born charges with their ground state (14 atoms, 4×4×4 k-mesh, further k-points of its own for the field's response): 67 s on 16 vCPUs (Intel Xeon).", "r²SCAN DFPT Raman tensors and χ⁽²⁾ with their ground state (14 atoms, 4×4×4 k-mesh, 7×7×7 k-mesh for the density and further k-points of its own for the field's response): 2.8 min on 16 vCPUs (Intel Xeon).", "Together these used 62 vCPU-minutes."]}}